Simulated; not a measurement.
{"formula": "TaNbMo4", "space_group": "Cmmm", "property": "relaxed structure and formation energy", "method": {"name": "r²SCAN", "program": "dft", "known_error": "On alloys and other crystals with few anions or none in our tests, it missed measured formation enthalpies by 0.05 eV per atom and volumes by 1.5% on average. Its competing phases and elements may have used one too. Put on one zero, their energies agreed within 0.13 meV per atom in nine of ten, but about one magnetic run in fifty ended in another state."}, "notes": ["A learned potential took the relaxation's first steps, and DFT finished it. No distortion of lower symmetry was looked for, except any that an order of spins or orbitals brings, so the crystal may be unstable against one.", "The values with spin–orbit coupling rest on a further run, with no atom moved. All the others leave it out.", "The hull is built from a list of measured and predicted phases of these elements, in the same method. Most of those were relaxed by a learned potential and then loosely by DFT, which in a few left the potential's cell as it was.", "In our tests the cohesive energies of 22 transition metals missed by 0.4 eV per atom on average, and a compound carries its elements' errors in proportion.", "The states at the Fermi level are averaged over about 0.1 eV.", "A label such as Mo1 counts that element's sites, in the structure's order.", "The formation energy is relative to bcc Ta, bcc Nb and bcc Mo.", "Our list of phases has no other structure of this formula, so none was compared."], "structure": {"cell": {"a": 4.509, "b": 9.629, "c": 4.514}, "sites": [["Ta", "2a", 0, 0, 0], ["Nb", "2c", 0.5, 0, 0.5], ["Mo", "4i", 0, 0.3292, 0], ["Mo", "4j", 0, 0.1705, 0.5]], "relaxed_in": "r²SCAN", "before_relaxation": {"source": "a calculated one from the Alexandria database", "space_group": "Cmmm", "cell": {"a": 4.53, "b": 9.66, "c": 4.535}, "sites": [["Ta", "2a", 0, 0, 0], ["Nb", "2c", 0.5, 0, 0.5], ["Mo", "4i", 0, 0.3293, 0], ["Mo", "4j", 0, 0.1703, 0.5]]}}, "values": {"formation_energy_eV_per_atom": -0.148, "energy_above_hull_meV_per_atom": 0, "cohesive_energy_eV_per_atom": 6.3, "band_gap_eV": 0.0, "states_at_fermi_level_per_eV_per_atom": 0.41, "unenhanced_sommerfeld_coefficient_mJ_per_K2_per_mol_of_atoms": 0.98, "density_g_per_cm3": 11.14, "volume_Å3_per_atom": 16.33, "magnetic_order": "none", "formation_energy_with_spin_orbit_eV_per_atom": -0.151, "band_gap_with_spin_orbit_eV": 0.0, "states_at_fermi_level_with_spin_orbit_per_eV_per_atom": 0.41, "dimensions_of_bonding": 3, "is_polar": false, "nearest_neighbours_Å": {"Mo–Mo": 2.72, "Nb–Mo": 2.79, "Ta–Mo": 2.79}, "neighbours": {"Ta": "10 Mo (8 at 2.79 and 2 at 3.17 Å) and 4 Nb at 3.19 Å", "Nb": "10 Mo (8 at 2.79 and 2 at 3.17 Å) and 4 Ta at 3.19 Å", "Mo1": "9 Mo (4 at 2.72 to 2.73 and 5 at 3.19 to 3.29 Å), 3 Ta (2 at 2.79 and 1 at 3.17 Å) and 2 Nb at 2.79 Å", "Mo2": "9 Mo (4 at 2.73, 4 at 3.19 and 1 at 3.28 Å), 3 Nb (2 at 2.79 and 1 at 3.17 Å) and 2 Ta at 2.79 Å"}, "lowest_mixture_of_other_formulas": [{"formula": "NbMo2", "space_group": "I4/mmm", "share_of_atoms": 0.5, "formation_energy_eV_per_atom": -0.114, "structure_is_from": "OQMD"}, {"formula": "TaMo2", "space_group": "I4/mmm", "share_of_atoms": 0.5, "formation_energy_eV_per_atom": -0.182, "structure_is_from": "OQMD"}], "energy_above_that_mixture_meV_per_atom": 0}, "notes_on_the_results": {"notes": ["The relaxed crystal is itself among the listed phases, one from Alexandria.", "No lower state came from starting with parallel spins."]}, "run_times": {"relaxation_and_ground_state": ["The learned potential PET-MAD, first guess at the structure, which DFT may not use (6 atoms): 10 s on 4 vCPUs (AMD EPYC).", "r²SCAN single point, 5 runs (6 atoms): from 7 s (320 k-points, light settings) to 17 s (900 k-points) on 4 vCPUs (AMD EPYC), summing to 60 s.", "r²SCAN relaxation (6 atoms, 420 k-points, 6 steps): 19 s on 4 vCPUs (AMD EPYC).", "r²SCAN relaxation (6 atoms, 900 k-points, 5 steps): 13 s on 16 vCPUs (AMD EPYC).", "r²SCAN single point with band energies (6 atoms, 480 k-points, bands at 382 k-points): 10 s on 16 vCPUs (AMD EPYC).", "r²SCAN single point with density of states (6 atoms, 300 k-points, 2,400-point k-mesh for the density of states): 13 s on 4 vCPUs (AMD EPYC).", "r²SCAN+SOC single point with density of states (6 atoms, 300 k-points, 2,400-point k-mesh for the density of states): 19 s on 16 vCPUs (AMD EPYC).", "Together these used 18 vCPU-minutes."]}}